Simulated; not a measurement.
{"title": "The residual resistivity of TiN (rock salt) with O on sites of N, 2.9 for each 100 of all its sites, which is 6% of its N sites", "composition, at.%": {"Ti": 50.0, "N": 47.1, "O": 2.9}, "the perfect crystal": "TiN (rock salt), Fm-3m (225)", "series": ["The residual resistivity of TiN (rock salt) with O on sites of N", "The residual resistivity of TiN (rock salt) with defects, about 3 for each 100 of all the crystal's sites", "The residual resistivity of nitrides with O on sites of N, about 3 for each 100 of all the crystal's sites"], "method": "The Kubo–Greenwood formula, summed by our own script on the levels and velocities of plane-wave PAW DFT in VASP 6.6.1, in r²SCAN, PBEsol and LDA, all on structures that PBEsol relaxed at 520 eV on 2×2×2 k-points. Each method has one self-consistent run on each cell, on 8 other inequivalent k-points, at 400 eV, with a Gaussian smearing of 0.1 eV and the PBE PAW datasets N, O and Ti_pv. The runs have no spin, and no moments were tried. A periodic cell conducts perfectly by itself, so each one's conductivity, as a mean over directions, was summed with an added scattering rate η of 0.1 to 0.5 eV (a Lorentzian's half width), and fitted to 1/(ρ + aη) + cη. The result is the cells' mean ρ, and the extrapolation is our own. The atoms are at rest, so it leaves out phonons, as well as grain boundaries, surfaces, spin–orbit coupling and localisation beyond the cell.", "structures found by": "Three supercells of different shapes each had 104 Ti and 104 N sites. In each, 6 random N atoms were replaced by O. Each cell was shaken and relaxed on the learned potential PET-MAD, and PBEsol then relaxed its atoms and its cell. The disorder is frozen in, and wasn't annealed. We didn't calculate whether the crystal would hold so much, or would hold it in this form, so a real film may instead have other defects, clusters or a second phase.", "our tests": "We compared about 680 of our results with about 3 defects for each 100 sites, in PBEsol, with the dilute limit by another method and program, which they needn't match exactly. In hosts with ample carriers, about 530 defects with no spin gave a median of 0.99 times that limit, with four fifths between 0.78 and 1.22 times, and all between 0.3 and 2.5. Another 70 weak scatterers, whose limit is under 5 µΩ·cm, gave 0.8 to 2.3 times, and 34 that were run with spin 0.2 to 1.9. In semimetals and other hosts with few carriers, 46 gave 0.1 to 3.3 times. That leaves out the cases that we call unresolved and ten whose guests lay in another place, and no larger amount was compared. The functionals share these errors, so their spread is no bound on them.", "lab check": "This method narrowly passed its lab check on crystals. r²SCAN (or PBEsol, for three with moments) was off by a factor of 1.32 on average, where our limit for passing is 1.35, against the measured residual resistivities of 21 crystals with 2 to 26% of vacancies or solutes. It gave 0.6 to 1.3 times the measured value, but 3.5 times for one nitride whose perfect crystal is unstable. It put in the right order all ten pairs that differ only in amount, and whose measured values differ by over 20%. None had interstitials or exchanged atoms, and none was of NiAl, TiN, Ru, Mo, Rh or Ir.", "results": {"r²SCAN": {"the residual resistivity, in µΩ·cm": 14.1, "the same from each cell alone, µΩ·cm": [14.7, 14.9, 12.6], "the same from η of 0.2 to 0.6 eV, µΩ·cm": 16.0, "the same for the perfect crystal, which should give zero, µΩ·cm": 0.2, "states at the Fermi level, per eV and atom": 0.38, "the perfect crystal's states there": 0.41}, "PBEsol": {"the residual resistivity, in µΩ·cm": 13.6, "the same from each cell alone, µΩ·cm": [14.0, 14.7, 12.2], "the same from η of 0.2 to 0.6 eV, µΩ·cm": 15.5, "the same for the perfect crystal, which should give zero, µΩ·cm": 0.2, "states at the Fermi level, per eV and atom": 0.39, "the perfect crystal's states there": 0.42}, "LDA": {"the residual resistivity, in µΩ·cm": 13.6, "the same from each cell alone, µΩ·cm": [14.0, 14.7, 12.3], "the same from η of 0.2 to 0.6 eV, µΩ·cm": 15.6, "the same for the perfect crystal, which should give zero, µΩ·cm": 0.2, "states at the Fermi level, per eV and atom": 0.39, "the perfect crystal's states there": 0.42}}, "the methods' range, as % of their mean": 4, "the resistivity over the number of defects for each 100 of all the sites, µΩ·cm": {"r²SCAN": 4.9, "PBEsol": 4.7, "LDA": 4.7}, "each element's rough share of the states at the Fermi level within the atoms' spheres, in r²SCAN, %": {"Ti": 89, "N": 10, "O": 1}, "the relaxed cells, in PBEsol": {"density, g/cm³": 5.5, "the perfect crystal's density, g/cm³": 5.51, "swelling over the perfect crystal with as many sites, % by volume (unsure by 0.5 points or more)": 0.3, "the largest principal strain of any cell against the perfect crystal, at equal volumes, % (unsure by up to 2 points)": 0.2, "rms move of the atoms from their sites, Å": 0.04, "shortest and typical distance from an atom of the first element to the nearest of the second, Å": {"O–O": [2.92, 4.48], "O–N": [2.94, 2.96], "O–Ti": [2.11, 2.18], "N–N": [2.94, 2.96], "N–Ti": [2.01, 2.09], "Ti–Ti": [2.85, 2.92]}}, "the first cell": {"vectors, Å": [[6.328, -8.433, 6.329], [-10.532, -6.315, -0.001], [4.216, -6.321, -10.541]], "atoms, Å": [["N", -2.1, -16.85, -4.21], ["N", -2.11, -8.43, -8.43], ["N", 6.33, -14.76, -2.1], ["N", 8.43, -12.65, -2.12], ["N", 0.02, -16.85, -2.12], ["N", 2.12, -10.53, -6.33], ["N", 4.21, -8.43, -6.32], ["N", -4.2, -12.63, -6.32], ["N", 2.11, -12.63, -4.23], ["N", 4.23, -10.54, -4.21], ["N", -4.21, -14.75, -4.21], ["N", 2.11, -14.76, -2.11], ["N", 4.21, -12.64, -2.1], ["N", 6.32, -10.54, -2.1], ["N", -2.09, -14.75, -2.12], ["N", -4.2, -8.44, -6.31], ["N", 4.22, -14.73, 0.01], ["N", 6.35, -12.65, 0.01], ["N", -2.1, -16.87, 0.01], ["N", 0.0, -8.44, -6.32], ["N", 2.11, -6.31, -6.32], ["N", -6.34, -10.53, -6.31], ["N", -2.1, -12.64, -4.23], ["N", -0.02, -10.53, -4.22], ["N", 2.12, -8.44, -4.22], ["N", 4.21, -6.32, -4.22], ["N", -4.19, -10.53, -4.22], ["N", 0.02, -12.65, -2.11], ["N", 2.12, -10.54, -2.09], ["N", 4.22, -8.42, -2.1], ["N", -4.22, -12.64, -2.1], ["N", 0.01, -14.74, 0.01], ["N", 4.22, -10.56, 0.0], ["N", -4.21, -14.74, 0.01], ["N", -4.21, -6.31, -4.22], ["N", 4.21, -12.65, 2.11], ["N", 6.33, -10.54, 2.11], ["N", -2.1, -14.74, 2.11], ["N", -2.11, -8.43, -4.23], ["N", 0.0, -6.32, -4.22], ["N", -6.32, -8.43, -4.22], ["N", -2.1, -10.53, -2.09], ["N", 0.0, -8.43, -2.11], ["N", 2.12, -6.31, -2.11], ["N", -6.33, -10.54, -2.1], ["N", -2.1, -12.64, 0.0], ["N", 0.01, -10.54, 0.0], ["N", 2.12, -8.42, 0.01], ["N", -4.21, -10.54, 0.01], ["N", 0.03, -12.64, 2.11], ["N", 2.12, -10.54, 2.1], ["N", 4.22, -8.42, 2.11], ["N", -4.22, -12.64, 2.1], ["N", -6.32, -6.32, -2.11], ["N", 2.11, -12.65, 4.23], ["N", 4.22, -10.54, 4.23], ["N", -4.2, -14.75, 4.22], ["N", -4.21, -8.42, -2.1], ["N", -2.1, -6.32, -2.11], ["N", 0.02, -4.21, -2.11], ["N", -8.42, -8.43, -2.12], ["N", -2.1, -8.42, 0.0], ["N", -0.01, -6.33, 0.0], ["N", 2.11, -4.22, 0.01], ["N", -6.32, -8.42, 0.0], ["N", -2.1, -10.54, 2.1], ["N", 0.01, -8.43, 2.11], ["N", 2.12, -6.32, 2.1], ["N", -6.32, -10.54, 2.1], ["N", -2.1, -12.63, 4.24], ["N", 0.0, -10.53, 4.23], ["N", 2.11, -8.43, 4.22], ["N", 4.22, -6.32, 4.23], ["N", 0.02, -16.84, -6.31], ["N", -6.32, -4.21, -0.01], ["N", 6.34, -16.85, -4.21], ["N", 8.43, -14.76, -4.21], ["N", 0.01, -18.97, -4.22], ["N", -4.2, -6.32, 0.0], ["N", -2.1, -4.21, 0.0], ["N", -0.01, -2.1, 0.0], ["N", -8.42, -6.32, 0.0], ["N", -4.21, -8.42, 2.1], ["N", -2.1, -6.32, 2.11], ["N", 0.01, -4.21, 2.11], ["N", -4.21, -14.74, -8.44], ["N", 2.11, -14.76, -6.31], ["N", 4.22, -12.64, -6.32], ["N", 6.32, -10.54, -6.33], ["N", -2.09, -14.75, -6.31], ["N", 4.23, -14.75, -4.22], ["N", 6.33, -12.65, -4.21], ["N", -2.11, -12.63, -8.42], ["N", 0.0, -10.53, -8.43], ["N", 2.11, -8.43, -8.43], ["N", 4.22, -6.33, -8.43], ["N", -4.2, -10.52, -8.44], ["N", 0.0, -12.64, -6.31], ["O", 0.02, -14.77, -4.22], ["O", -2.1, -10.53, -6.32], ["O", 2.1, -12.64, 0.0], ["O", 2.11, -4.21, -4.21], ["O", 4.23, -6.32, 0.0], ["O", 2.1, -16.84, -4.22], ["Ti", 6.32, -12.64, -6.33], ["Ti", 2.11, -19.04, -4.21], ["Ti", 4.3, -16.86, -4.2], ["Ti", 6.31, -14.74, -4.21], ["Ti", 8.43, -12.66, -4.21], ["Ti", 0.0, -12.62, -8.42], ["Ti", 2.11, -10.53, -8.44], ["Ti", 4.22, -8.44, -8.43], ["Ti", -2.09, -16.83, -6.33], ["Ti", 0.02, -14.75, -6.41], ["Ti", 2.11, -12.66, -6.31], ["Ti", 4.2, -10.53, -6.32], ["Ti", -0.08, -16.95, -4.21], ["Ti", 2.2, -14.67, -4.2], ["Ti", 4.23, -12.64, -4.21], ["Ti", 6.35, -10.55, -4.22], ["Ti", 0.02, -18.96, -2.11], ["Ti", 2.12, -16.85, -2.03], ["Ti", 4.21, -14.76, -2.11], ["Ti", 6.32, -12.64, -2.1], ["Ti", -4.21, -12.63, -8.42], ["Ti", -2.11, -10.52, -8.52], ["Ti", 0.0, -8.44, -8.42], ["Ti", 2.12, -6.33, -8.43], ["Ti", -4.21, -14.75, -6.33], ["Ti", -2.09, -12.73, -6.32], ["Ti", 0.09, -10.54, -6.33], ["Ti", 2.1, -8.41, -6.34], ["Ti", 4.21, -6.33, -6.31], ["Ti", -2.19, -14.74, -4.21], ["Ti", -0.01, -12.56, -4.22], ["Ti", 2.11, -10.53, -4.2], ["Ti", 4.25, -8.43, -4.21], ["Ti", -2.09, -16.84, -2.1], ["Ti", 0.03, -14.74, -2.02], ["Ti", 2.11, -12.66, -2.19], ["Ti", 4.21, -10.54, -2.11], ["Ti", 0.0, -16.86, 0.0], ["Ti", 2.12, -14.82, -0.01], ["Ti", 4.3, -12.64, 0.0], ["Ti", 6.33, -10.54, 0.01], ["Ti", -4.29, -10.53, -6.34], ["Ti", -2.09, -8.34, -6.33], ["Ti", 0.01, -6.32, -6.32], ["Ti", 2.11, -4.22, -6.41], ["Ti", -4.2, -12.63, -4.21], ["Ti", -2.12, -10.53, -4.13], ["Ti", -0.01, -8.44, -4.22], ["Ti", 2.1, -6.4, -4.21], ["Ti", -4.22, -14.74, -2.09], ["Ti", -2.09, -12.65, -2.13], ["Ti", 0.03, -10.55, -2.1], ["Ti", 2.11, -8.42, -2.1], ["Ti", 4.2, -6.31, -2.19], ["Ti", -2.1, -14.77, -0.01], ["Ti", -0.09, -12.63, 0.0], ["Ti", 2.11, -10.45, 0.01], ["Ti", 4.22, -8.51, 0.0], ["Ti", -2.1, -16.77, 2.12], ["Ti", 0.02, -14.75, 2.1], ["Ti", 2.13, -12.65, 2.2], ["Ti", 4.22, -10.53, 2.11], ["Ti", -6.23, -10.53, -4.2], ["Ti", -4.21, -8.41, -4.22], ["Ti", -2.11, -6.33, -4.21], ["Ti", -0.08, -4.21, -4.21], ["Ti", -4.23, -10.54, -2.1], ["Ti", -2.1, -8.42, -2.12], ["Ti", 0.02, -6.31, -2.12], ["Ti", 2.12, -4.22, -2.02], ["Ti", -4.11, -12.63, 0.0], ["Ti", -2.1, -10.51, 0.0], ["Ti", 0.0, -8.44, 0.0], ["Ti", 2.04, -6.34, 0.0], ["Ti", -4.22, -14.75, 2.11], ["Ti", -2.1, -12.66, 2.14], ["Ti", 0.02, -10.54, 2.11], ["Ti", 2.12, -8.42, 2.12], ["Ti", 4.21, -6.32, 2.2], ["Ti", -2.1, -14.75, 4.22], ["Ti", -0.01, -12.63, 4.24], ["Ti", 2.11, -10.54, 4.2], ["Ti", 4.23, -8.44, 4.21], ["Ti", -6.32, -8.44, -2.12], ["Ti", -4.22, -6.32, -2.11], ["Ti", -2.1, -4.21, -2.11], ["Ti", 0.01, -2.12, -2.11], ["Ti", -6.31, -10.45, -0.01], ["Ti", -4.2, -8.43, 0.02], ["Ti", -2.09, -6.32, 0.0], ["Ti", 0.0, -4.21, 0.0], ["Ti", -4.22, -10.55, 2.12], ["Ti", -2.1, -8.42, 2.12], ["Ti", 0.01, -6.31, 2.12], ["Ti", 2.12, -4.23, 2.1], ["Ti", -4.2, -12.63, 4.21], ["Ti", -2.1, -10.53, 4.13], ["Ti", 0.0, -8.44, 4.21], ["Ti", -8.43, -8.41, -0.01], ["Ti", -6.3, -6.33, 0.0], ["Ti", -4.21, -4.22, -0.01], ["Ti", -2.12, -2.11, 0.01], ["Ti", 0.0, -21.05, -4.21], ["Ti", -6.32, -8.43, 2.12]]}, "run_times": ["relaxations with the learned potential PET-MAD, and not DFT, 4 runs (208 atoms): 31 to 81 s each on 4 vCPUs (AMD EPYC).", "PBEsol relaxation, in VASP, 4 runs (208 atoms): 1,105 to 1,988 s each on 32 vCPUs (AMD EPYC, Intel Xeon).", "r²SCAN single point with optical matrix elements, in VASP, 6 runs (208 atoms): 2,045 to 2,529 s each on 32 vCPUs (AMD EPYC).", "PBEsol single point with optical matrix elements, in VASP, 6 runs (208 atoms): 1,617 to 2,813 s each on 32 vCPUs (AMD EPYC).", "LDA single point with optical matrix elements, in VASP, 6 runs (208 atoms): 1,309 to 2,245 s each on 32 vCPUs (AMD EPYC, Intel Xeon)."]}